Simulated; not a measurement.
{"property": "adsorption energy", "adsorbate": "CF3I", "adsorbate_name": "trifluoroiodomethane", "adsorbate_formula": "CF3I", "surface": "α-cristobalite SiO₂(101) with 4.9 single silanols per nm²", "series": ["Adsorption of compounds of C on α-cristobalite SiO₂(101) with 4.9 single silanols per nm², changing the ligands", "Adsorption of CF3I on the metals, nitrides and oxides that meet in selective deposition, changing the surface"], "definition": "The energy of the slab with one adsorbate, less those of the relaxed clean slab and the free adsorbate, so that a negative one means binding. It has no zero-point, thermal or spin–orbit term.", "method": "Plane-wave PAW DFT, with a dipole correction and Gaussian smearing of 0.01 eV, extrapolated to none. r²SCAN+rVV10 relaxed the slabs at a cutoff of 570 eV with the Γ point. rev-vdW-DF2, RPBE-D3, HSE06-D3 and ωB97M-V are self-consistent single points on those structures, at 510 eV (570 for ωB97M-V). D3 is the dftd3 library's, with zero damping for RPBE and Becke–Johnson damping for HSE06. The free adsorbate is in a box, at Γ. The DFT code's cutoffs are the middle of a smooth edge, and its single points have its search for lower electronic states. The slab's runs have no spin, and that with the adsorbate was tested for a magnetic state.", "slab": "The slab was cut from the bulk crystal, with two sheets of tetrahedra. Its lowest layers are held at the bulk's places, and their cut bonds are capped with H. Its top was annealed with the learned potential PET-MAD-S 1.6, and r²SCAN+rVV10 then chose among several forms. Its cell has 64 O, 32 Si and 16 H, and one adsorbate on one side, which is 0.61 per nm².", "search": "The learned potential PET-MAD with D3 and another learned potential proposed poses from 208 starts and 48 further moves. DFT took a few steps in 10 trials, and went on to relax 4. The search was for the whole molecule, and didn't look for its reactions, whose products may lie much lower. Starts were put in contact, so a barrier may lie between the gas and a structure here.", "known_errors": "Against 14 measured energies of small molecules on hydroxylated silica, r²SCAN+rVV10 failed our check. It missed them by 0.51 eV on average (95% of their mean), mostly binding too strongly, and changes between like cases by 0.30 eV (326%). The other methods' errors in the energies were 83% in rev-vdW-DF2, 78% in RPBE-D3, 101% in HSE06-D3 and 93% in ωB97M-V. All but one of those cases set a powder against the best site of a small patch of glass, which has deep hollows and strained Si. They leave out additions across a Si–O bond, by a rule made after the first results. On quartz, the one crystal, r²SCAN+rVV10's error was 5%. None of those adsorbates had F or I. In 76 adsorptions of molecules on silicon and, less often, its oxide and nitride, mostly weak ones, the mean differences from our values corrected to CCSD(T) were 8% (0.05 eV) for r²SCAN+rVV10, 10% for rev-vdW-DF2, 12% for ωB97M-V, 15% for RPBE-D3 and 17% for HSE06-D3. In 70 random cases, two searches that were at least as thorough as this one differed by over 0.05 eV in five (by up to 1.2 eV, or about 50%), and in a sixth only one of them found a minimum with the molecule whole. So a lower structure is missed in a few per cent or more. In 25 cases, 1.3 to 2 times the area moved the energy by 0.02 eV on average (1%), and 0.19 at most. In 27 cases on nine crystalline faces, a slab half as thick again moved it by 0.01 eV on average (1%) and 0.08 at most, but on rutile TiO₂(110) the thickness moved it by up to 0.3 eV (12%).", "adsorption_energy_eV": {"r²SCAN+rVV10": -0.4, "rev-vdW-DF2": -0.3, "RPBE-D3": -0.27, "HSE06-D3": -0.42, "ωB97M-V": -0.41}, "agreement": "The 5 functionals agree on the sign. They span 0.15 eV, or 37% of r²SCAN+rVV10's value.", "in_r²SCAN+rVV10": {"geometry": {"about": "A bond here is a distance within 0.4 Å of the sum of two covalent radii, or 0.3 Å with H.", "binding": "No atom of it is within bonding distance of the surface, and it has no ordinary hydrogen bond.", "pair_that_comes_nearest_to_a_bond_ang": {"adsorbate I to surface H": 3.0}, "height_of_its_lowest_F_over_the_outermost_O_ang": 0.89, "its_most_changed_bonds_free_and_adsorbed_ang": {"I–C": [[2.16, 2.169]], "C–F": [[1.329, 1.328], [1.329, 1.329], [1.329, 1.329]]}, "largest_move_in_the_slab_but_for_H_ang": {"O": 0.14}, "shortest_distance_to_its_periodic_images_ang": 10.02}, "parts_of_the_energy_eV": {"straining_the_slab": 0.03, "straining_the_adsorbate": 0.0, "joining_the_two_in_those_shapes": -0.43}, "rVV10's_term_within_the_whole_eV": -0.24, "bader_charges_e": {"net_on_the_adsorbate's_atoms": 0.02}, "dipole_of_the_free_adsorbate_debye": 0.61, "shift_of_the_vacuum_level_on_adsorption_eV": -0.07, "vibrations": {"about": "Harmonic and unscaled. The slab is fixed. Modes against the surface are rough, and those under 100 cm⁻¹ aren't listed.", "free_per_cm": [1165, 1164, 1043, 742, 534, 534, 281, 266, 265], "adsorbed_per_cm": [1165, 1162, 1035, 741, 536, 534, 277, 266, 264], "change_of_zero_point_energy_on_adsorption_eV": 0.01}, "other_relaxed_structures": [{"binding": "No atom of it is within bonding distance of the surface. It accepts 1 hydrogen bond.", "energy_from_the_same_zero_eV": -0.38}], "structure": {"about": "In Å, from the slab's nearest atom, with z along the outward normal.", "cell_ang": [[12.857, 0.0, 0.0], [-2.052, 12.692, 0.0], [0.0, 0.0, 25.0]], "adsorbate": ["C -3.16 -0.72 2.17", "F -4.49 -0.69 2.19", "F -2.70 -0.29 3.34", "F -2.74 0.10 1.22", "I -2.47 -2.74 1.80"], "nearest_atoms_of_the_slab": ["O 0.00 0.00 0.00", "H -5.26 -3.29 0.83", "O -4.35 -1.17 -1.01", "O -3.15 1.15 -1.64", "H -2.86 3.11 0.33", "O -5.96 -2.83 0.36", "O -1.81 -1.04 -1.68", "Si -3.27 -0.43 -1.97", "O -3.77 3.15 0.00", "H -0.16 2.54 0.49", "O -2.22 -6.05 0.34", "Si -0.26 -0.67 -1.46", "O -0.61 -4.38 -1.01", "H 0.92 -0.03 0.31", "Si -5.62 -2.17 -1.09", "O -3.21 -4.52 -1.45", "Si -4.00 2.50 -1.47"]}}, "orbital_levels_from_the_vacuum_eV": {"about": "A thin slab's edges differ from a thick crystal's, and may be those of either face. An empty level within 1.2 eV of the vacuum is left out.", "r²SCAN+rVV10": {"clean_slab_over_the_whole_zone": {"highest_filled": -8.31, "lowest_empty": -1.59}, "free_adsorbate": {"highest_filled": -7.35, "lowest_empty": -2.67}, "with_the_adsorbate_on_the_mesh": {"highest_filled": -7.4, "lowest_empty": -2.77, "shares_of_those_on_the_adsorbate": [0.93, 0.91]}}, "HSE06": {"clean_slab_over_the_whole_zone": {"highest_filled": -9.17, "lowest_empty": -1.4}, "free_adsorbate": {"highest_filled": -7.9, "lowest_empty": -2.35}, "with_the_adsorbate_on_the_mesh": {"highest_filled": -7.93, "lowest_empty": -2.38, "shares_of_those_on_the_adsorbate": [0.94, 0.88]}}}, "runs_below": "They are those on the slab with its adsorbate, and any that ran out of memory. The references' had like inputs, and are left out with their warnings. The first steps were stopped after six on purpose, which the DFT code can call a failure.", "run_times": ["relaxations with a learned potential, and not DFT (117 atoms): 15 s on one shared H100.", "search for poses with the learned potential PET-MAD-S 1.6.0 and D3 (117 atoms): 1,070 s on 16 vCPUs (AMD EPYC).", "r²SCAN+rVV10 first steps from several poses in the DFT code, 3 runs (117 atoms): 109 to 546 s each on 8 vCPUs (AMD EPYC, Intel Xeon).", "r²SCAN+rVV10 relaxation, 4 runs (117 atoms): 41 to 313 s each on 8 vCPUs (AMD EPYC, Intel Xeon).", "r²SCAN+rVV10 forces at displaced structures, for vibrations, in the DFT code (117 atoms): 789 s on 8 vCPUs (AMD EPYC).", "r²SCAN+rVV10 single point, 3 runs (117 atoms): 181 to 223 s each on 8 vCPUs (AMD EPYC).", "rev-vdW-DF2 and RPBE single points (117 atoms): 55 s on 8 vCPUs (Intel Xeon).", "HSE06 single point (117 atoms): 12 s on one H200.", "ωB97M-V single point (117 atoms): 28 s on one H200."]}